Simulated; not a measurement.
{"formula": "Fe2IrSi", "space_group": "P4mm", "property": "Bader charges", "method": {"name": "r²SCAN, with Bader's analysis of the density", "program": "our DFT code", "known_error": "In our tests on over 100 crystals, our DFT code's and VASP's mean charges of an element differed by 0.01 e in the median, and by about 0.3 e at most, in perchlorates, where our DFT code's match a calculation with all the electrons."}, "notes": ["Sites are numbered by element in the order of the structure's list, and are given only where an element's atoms differ by 0.05 e or more.", "A Bader charge is not an oxidation state: in a salt it's usually smaller, and in an alloy it also counts how the atoms share the space.", "Our own script averages the atoms' charges, and gives any maximum of the density on a bond between two like atoms of a non-metal or metalloid to those atoms.", "Electrons between the atoms, as in an electride, count as an atom's unless the density has a maximum there.", "The values leave out spin–orbit coupling.", "The remaining notes are on the crystal's structure and ground state.", "r²SCAN puts the magnetic metals Cr, Fe and Co too low in energy beside many of their compounds, so one that has been made can seem unstable, most of all where that element is among its competing phases.", "r²SCAN can give a metal moments that are too large, or that the real one lacks, and can choose the wrong order."], "values": {"mean_charges_e": {"Fe": 0.2, "Ir": -1.19, "Si": 0.78}, "charges_of_unlike_sites_e": {"Fe1": -0.06, "Fe2": 0.47}, "mean_basin_volumes_Å3": {"Fe": 10.5, "Ir": 17.8, "Si": 9.6}}, "structure": {"cell": {"a": 2.894, "c": 5.769}, "sites": [["Fe", "1a", 0, 0, 0], ["Fe", "1b", 0.5, 0.5, 0.2266], ["Ir", "1a", 0, 0, 0.5207], ["Si", "1b", 0.5, 0.5, 0.7726]], "relaxed_in": "r²SCAN", "starting_structure": "a calculated one from the Alexandria database"}, "ground_state": {"method": "r²SCAN", "program": "our DFT code", "energy_above_hull_meV_per_atom": 78, "magnetic_order": "ferromagnetic"}, "notes_on_the_results": {"notes": ["The remaining notes are on the crystal's structure and ground state.", "The crystal lies 78 meV per atom above another structure of this formula, one from our own calculations in space group P4/nmm."]}, "run_times": {"this_property": ["Our DFT code, r²SCAN single point with Bader charges (4 atoms, 4,096 k-points, spin-polarised): 3.2 min on 4 vCPUs (Intel Xeon)."]}}